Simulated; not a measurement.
{"formula": "CaZn2Al2", "space_group": "P4/nmm", "property": "optical response and colour of a metal", "method": {"name": "r²SCAN", "program": "dft", "known_error": "In our tests on 21 metals, its reflectance near 633 nm missed the measured one by 4 percentage points in the median, but by 19 to 28 in copper, TiN and AuAl₂, and in an earlier test by 38 in VN."}, "notes": ["The spectrum is that of independent particles, without local fields or spin–orbit coupling. The free electrons' damping isn't calculated, but taken as 0.1 eV. The transitions between bands are smeared by 0.1 eV, and their lifetimes, which would smooth peaks and dips, are left out.", "A reflectance is a flat surface's at normal incidence, and the colour is that of its mirror reflection in daylight. They and ε are means over polarisations. The film is free-standing and has that mean ε, and the sunlight is AM1.5G. The sphere is far smaller than the wavelength, and a value for a range is a mean over photon energy. The dip is the lowest clear local minimum from 390 to 750 nm, and its place is only rough.", "The lowest plasmon is taken as the first energy at which ε₁ rises through zero with an ε₂ under 2, or under 5 if that zero is sharp. The strongest peak of energy loss can lie far higher. Over 8 eV ε₁ often grazes zero, so the plasmon can be many eV wide, and another zero could have counted. Its energy hasn't been tested against measurement."], "caution": "The crystal's structure or ground state is in some doubt; see the notes after the results.", "values": {"unscreened_plasma_energy_of_free_electrons_eV": 6.16, "least_unscreened_plasma_energy_over_polarisations_eV": 6.06, "polarisation_of_plasmon_and_onset": "none, as they are those of the mean ε", "lowest_plasmon_eV": 13.03, "interband_onset_eV": null, "reflectance_percent": {"450 nm": 54, "550 nm": 58, "633 nm": 52, "650 nm": 50}, "permittivity_at_633_nm": {"ε1": 4.7, "ε2": 22}, "dip_in_reflectance": {"wavelength_nm": 740, "reflectance_percent": 46}, "interband_ε2": {"0.5 eV": 29, "0.75 eV": 22, "1 eV": 16, "1.25 eV": 13, "1.5 eV": 12, "2 eV": 23, "3 eV": 20, "5 eV": 4.8}, "colour_CIELAB": {"L*": 80, "a*": -3, "b*": 2, "C*": 3}, "sunlight_absorbed_by_an_opaque_piece_percent": 37, "daylight_through_a_10_nm_film_percent": 20, "width_of_hyperbolic_range_eV": 0.0, "absorption_of_a_small_sphere_in_water_um2_per_um3": {"400 to 700 nm": 13, "700 to 1350 nm": 7.7}, "mean_interband_ε2_from_800_to_2500_nm": 18}, "structure": {"origin_choice": 2, "cell": {"a": 4.169, "c": 11.054}, "sites": [["Ca", "2c", 0.25, 0.25, 0.2489], ["Zn", "2a", 0.75, 0.25, 0], ["Zn", "2c", 0.25, 0.25, 0.6396], ["Al", "2b", 0.75, 0.25, 0.5], ["Al", "2c", 0.25, 0.25, 0.8653]], "relaxed_in": "r²SCAN", "starting_structure": "a calculated one from the Alexandria database"}, "ground_state": {"method": "r²SCAN", "program": "dft", "energy_above_hull_meV_per_atom": 42, "magnetic_order": "none"}, "notes_on_the_results": {"notes": ["The free electrons' plasma energy is 6.16 eV (6.2 across c and 6.1 along c). The mean ε₁ first rises through zero at 1.63 eV, but with an ε₂ of 14 that is too damped to count as a plasmon. The lowest zero that is sharp, or has little loss, is the plasmon at 13.03 eV.", "Up to 8 eV, the mean ε₂ of the transitions between bands has a local peak of 24 at 2.1 eV. It is already over 1 at 0.3 eV, the lowest energy that is looked at, so no onset is given. A clear window, in which it stays under 1 just above the plasmon, is looked for only where the plasmon lies under 5 eV.", "At 633 nm, depending on the polarisation, it reflects 54% across c and 47% along c, a contrast of 7 points.", "Between 0.5 and 5 eV, a small sphere of it in water absorbs with its most prominent peak at 1.52 eV, where its cross-section for each volume is 14 μm² per μm³ and ε is −3.3 + 7.0i for the polarisation that absorbs most. By 5 eV that cross-section has risen further, to 92. The sphere's plasmon needs ε₁ near −3.5 and a small ε₂.", "From 2.06 eV to 2.75 eV, ε₁ is negative for one polarisation and positive for another, and that is the widest of several such stretches. But to count as hyperbolic it has to be larger in size than ε₂ in both, and no such range is 0.05 eV wide. Within that stretch it comes nearest at 2.13 eV, where ε is −3.4 + 26i across c and 2.8 + 21i along c.", "The remaining notes are on the crystal's structure and ground state.", "The crystal lies 42 meV per atom above another structure of this formula, one from the Materials Project in space group I4/mmm."]}, "run_times": {"this_property": ["r²SCAN single point with independent-particle optics (10 atoms, 324 k-points, 162-point k-mesh for the optics, 108 bands, k·p interpolation between the k-points): 41 s on 4 vCPUs (AMD EPYC)."]}}